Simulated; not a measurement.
{"formula": "AuScO2", "space_group": "R-3m", "property": "band gap", "method": {"name": "HSE06, without phonons or spin–orbit coupling, but for the values that name the coupling", "program": "dft", "known_error": "In our tests on 150 semiconductors to which it gave 1 to 4 eV, HSE06 missed the measured gap by 0.3 eV on average, and was up to about 1 eV too narrow in ionic ones."}, "notes": ["The change that spin–orbit coupling makes to the gap is from HSE06 made self-consistent with it.", "In our tests on 16 gaps under 4 eV, HSE06 with the coupling was 0.2 eV narrower than measured on average, and it can be 1 eV narrower in an ionic crystal.", "Coordinates of k are in the reciprocal axes of the conventional cell."], "structure": {"cell": {"a": 3.236, "c": 18.255}, "sites": [["Au", "3a", 0, 0, 0], ["Sc", "3b", 0, 0, 0.5], ["O", "6c", 0, 0, 0.112]], "relaxed_in": "r²SCAN", "starting_structure": "a calculated one from the Open Quantum Materials Database"}, "values": {"band_gap_eV": 2.95, "gap_type": "direct", "valence_top_at": "zone-boundary point k = (0.5, 0, 0.5)", "conduction_bottom_at": "zone-boundary point k = (0.5, 0, 0.5)", "least_direct_gap_eV": 2.95, "band_gap_with_spin_orbit_eV": 2.7, "least_direct_gap_with_spin_orbit_eV": 2.7}, "ground_state": {"method": "r²SCAN", "program": "dft", "energy_above_hull_meV_per_atom": 18, "band_gap_eV": 2.22, "band_gap_with_spin_orbit_eV": 2.05, "magnetic_order": "none"}, "run_times": {"this_property": ["HSE06 single point with band energies, 2 runs (4 atoms): 6 s (64 k-points, bands at 1 k-point) and 10 s (196 k-points, bands at 5 k-points) on 16 vCPUs (AMD EPYC).", "HSE06+SOC single point with band energies (4 atoms, 64 k-points, bands at 1 k-point): 19 s on 16 vCPUs (AMD EPYC).", "Together these used 9.3 vCPU-minutes."]}}